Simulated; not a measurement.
{"material": "amorphous SiO₂/largely crystalline HfO₂ with an oxide layer of Ge, at 3.6×10¹⁴ cations/cm²", "family": "thinner and thicker dipole layers between amorphous silica and largely crystalline hafnia", "design": {"dopant": "Ge", "codopant": null, "share": 50, "cations": 4}, "added_cations_1e14_per_cm2": {"Ge": 3.63}, "method": "Learned potentials made this structure. NEP89 quenched the two films, and PET-MAD relaxed them, and then, with every mass set to 25 u, melted the middle of the stack at 5000 K, held it at 3200 K for 4.5 ps, cooled it to 1400 K in 9 ps and then to 100 K, and relaxed it. r²SCAN at 500 eV (PAW, Γ point, dipole correction) then relaxed it for up to 12 steps, towards 0.12 eV/Å. Atoms tagged 0 stayed where the potentials put them, and those tagged 2 moved as one body. The undoped stacks' and crystalline oxides' values were calculated beforehand in the DFT code, with the same PAW files. A threshold shift is the vacuum step of a blank, which is the same stack with a layer of HfO₂, less this stack's. The blank's layer has as many cations as this one. What HSE06 adds to the blank is taken from a blank with eight. No cell was tested for whether bonds still join the silica to the hafnia.", "check_against_measurements": "At this dose the method failed its check. With La, Al and Y, mean shifts from the blank were 0.165 V off, where predicting no shift gives 0.166, though the three came out in the measured order. From the stack with no layer, which wasn't the check's zero, they were 0.05 V off. The measured values were interpolated or scaled from other doses, and the other elements and quantities are unchecked at this one. No measured shift was compared for Ge.", "limits": "There is no silicon channel, gate metal or fixed charge, and the layer was put at the interface by hand. The potentials have no explicit long-range electrostatics. PET-MAD's energies favour large dipoles more than r²SCAN's do, so it probably exaggerates differences between layers. The slab's free faces can set its gap. The melt's height is fixed by an assumed volume for each oxide, which the added thickness mostly repeats.", "note": "This is one small glass. Its step scatters from glass to glass by 0.6 to 1.2 V, depending on the layer, so only the mean of many is a prediction. A state's shares are as the DFT code divides it among the atoms, and another division would give other shares.", "zero_of_the_shifts": "The blank only adds HfO₂ to HfO₂, which should shift nothing, yet its vacuum step lies 0.21 ± 0.05 V from that of the stack with no layer, for an unknown cause. So the zero of these shifts is unsure by about that much, and those from the blank were mostly more negative than the measured ones.", "threshold_shift_of_all_cells_V": {"mean": 0.013, "standard_error": 0.075, "cells": 125, "mean_from_the_stack_with_no_layer": 0.232}, "r2SCAN": {"vacuum_step_hafnia_less_silica_eV": -2.567, "slab_gap_eV": 2.762, "highest_filled_state_shares": {"Si": 0.05, "O": 0.95, "Hf": 0.0, "Ge": 0.0}, "lowest_empty_state_shares": {"Si": 0.0, "O": 0.47, "Hf": 0.47, "Ge": 0.05}, "threshold_shift_V": 1.221, "largest_force_left_eV_per_angstrom": 0.295, "dopants": {"Ge": {"effective_coordination_number": 3.89, "oxygen_bond_angstrom": 1.745, "share_of_its_oxygens_on_Si": 0.36, "share_of_its_oxygens_on_Hf": 0.64}}, "Si_O_Si_bridges": 43, "oxygens_on_one_Si": 11, "O_O_bonds": 0}, "structure_from_the_learned_potentials": {"cell_angstrom": [10.5, 10.5, 28.0], "elements": "Si O Si O O Si Si O Si O O O O Si O Si O O O O Si O Si O O Si Si Si O O O O Si O O Si O O O Si O O O Si O Si O O O O O O O Si Si O O O O O O O Si Si Si O Si O O Si O O Hf Hf Hf Hf Hf O O O Hf Hf O Hf Hf O O O O O O Hf O O O O O O Hf Hf O Hf O O O O O O Hf O O O Hf O Hf O Hf Hf O O O O O Hf O Hf O O O O O Hf Hf O Hf Hf O O O O O O O O O O Ge Ge O Ge Ge O O O O O", "tags": "111100101001000000000101111000010101001010100010101100110001111111110011222122222111221121121212111112121112121222121121221212121221122121112122111111111111", "positions_angstrom": [[7.184, 4.802, 9.162], [4.828, 1.028, 14.596], [0.575, 1.892, 11.21], [10.068, 0.889, 12.062], [0.617, 8.298, 5.843], [5.634, 7.336, 8.524], [5.494, 4.268, 11.537], [6.863, 6.361, 8.973], [0.324, 9.481, 17.232], [8.092, 10.269, 7.919], [0.619, 5.64, 5.979], [4.797, 7.654, 9.849], [3.835, 1.949, 5.353], [0.667, 4.243, 6.809], [4.625, 6.351, 7.698], [8.202, 0.136, 6.325], [4.425, 3.103, 7.594], [7.179, 9.641, 5.513], [0.771, 4.534, 8.407], [8.822, 2.155, 8.554], [4.677, 1.736, 8.433], [6.04, 4.02, 10.018], [8.435, 2.931, 7.187], [2.132, 9.605, 10.383], [6.698, 4.016, 12.621], [3.805, 6.818, 11.047], [3.615, 1.906, 11.283], [1.352, 7.004, 6.439], [7.817, 1.752, 6.202], [5.42, 7.312, 5.351], [9.778, 3.491, 6.487], [10.04, 9.41, 10.325], [3.579, 0.453, 5.996], [9.312, 5.167, 12.535], [2.006, 3.444, 6.376], [3.132, 9.677, 11.672], [9.753, 10.49, 5.844], [1.272, 7.04, 8.072], [3.925, 8.31, 11.901], [5.799, 8.831, 5.918], [4.204, 0.415, 11.568], [2.869, 7.014, 5.89], [4.444, 3.104, 11.957], [7.788, 0.97, 8.968], [6.238, 1.427, 8.757], [0.658, 9.84, 6.341], [8.522, 4.688, 10.04], [2.009, 0.063, 5.786], [0.258, 5.962, 10.451], [0.725, 9.852, 7.95], [7.965, 0.503, 10.498], [9.064, 2.321, 17.43], [3.978, 0.544, 7.574], [3.627, 3.347, 6.198], [2.201, 6.52, 13.822], [0.702, 1.2, 9.745], [5.976, 8.555, 7.511], [4.214, 4.76, 5.6], [7.401, 4.099, 7.71], [2.632, 6.372, 12.324], [2.32, 5.168, 14.709], [3.728, 2.02, 9.696], [9.78, 4.808, 11.02], [1.345, 5.887, 9.237], [9.107, 10.244, 11.371], [4.938, 5.754, 11.604], [0.812, 10.09, 9.542], [3.01, 7.72, 14.755], [4.566, 9.791, 5.435], [4.319, 6.324, 6.095], [10.498, 3.369, 11.127], [2.802, 6.05, 9.905], [6.865, 4.488, 21.117], [9.452, 2.735, 22.215], [4.202, 9.737, 22.208], [0.281, 2.93, 18.488], [9.455, 9.734, 22.213], [8.306, 0.988, 22.641], [5.456, 6.236, 20.632], [2.734, 6.237, 20.828], [1.618, 4.488, 21.119], [7.897, 4.317, 16.981], [9.422, 4.603, 18.24], [7.81, 0.799, 17.356], [9.452, 6.234, 22.215], [5.496, 4.49, 22.592], [5.921, 9.024, 14.075], [4.006, 2.468, 16.781], [0.246, 7.99, 22.581], [3.991, 7.958, 18.537], [1.447, 1.282, 18.998], [1.619, 7.988, 21.112], [0.68, 8.533, 15.922], [8.304, 4.488, 22.643], [4.168, 0.87, 18.701], [0.245, 4.483, 22.589], [9.148, 7.532, 18.796], [6.763, 1.052, 18.961], [2.74, 7.76, 16.852], [3.07, 4.533, 16.396], [4.807, 4.144, 15.134], [6.868, 7.983, 21.113], [6.884, 6.133, 17.114], [2.732, 2.74, 20.832], [3.557, 9.778, 16.518], [1.627, 2.996, 16.97], [0.553, 6.909, 13.82], [0.207, 2.73, 20.633], [5.216, 2.737, 18.564], [7.986, 6.234, 20.821], [4.167, 6.284, 16.728], [5.453, 2.746, 20.632], [6.869, 0.988, 21.114], [2.731, 9.738, 20.82], [5.142, 9.587, 18.528], [5.495, 0.989, 22.58], [4.062, 9.605, 14.423], [5.273, 6.142, 18.425], [8.306, 7.98, 22.641], [6.652, 4.246, 18.789], [7.981, 2.739, 20.827], [3.055, 7.991, 22.638], [4.115, 4.408, 18.451], [4.202, 2.739, 22.218], [1.65, 6.102, 17.12], [1.616, 0.987, 21.114], [8.098, 4.458, 15.026], [3.055, 0.986, 22.639], [6.565, 2.429, 16.613], [0.204, 9.739, 20.628], [5.496, 7.988, 22.584], [7.926, 7.894, 17.383], [2.558, 1.117, 17.366], [3.055, 4.491, 22.649], [4.204, 6.238, 22.217], [0.105, 6.199, 18.449], [5.454, 9.733, 20.625], [0.889, 0.355, 16.655], [6.58, 9.648, 17.044], [1.277, 4.546, 19.104], [0.211, 6.233, 20.634], [9.478, 6.491, 16.512], [0.246, 0.983, 22.587], [7.978, 9.735, 20.831], [7.154, 6.687, 13.307], [8.54, 8.324, 15.035], [10.091, 7.4, 15.138], [7.816, 5.072, 13.404], [8.378, 9.264, 12.439], [5.156, 2.499, 15.364], [7.426, 8.365, 13.591], [9.207, 9.756, 17.424], [1.212, 8.556, 18.28], [2.574, 9.967, 13.196], [2.078, 1.975, 11.814], [6.512, 7.947, 18.945]]}, "structure_after_r2SCAN": {"cell_angstrom": [10.5, 10.5, 28.0], "elements": "Si O Si O O Si Si O Si O O O O Si O Si O O O O Si O Si O O Si Si Si O O O O Si O O Si O O O Si O O O Si O Si O O O O O O O Si Si O O O O O O O Si Si Si O Si O O Si O O Hf Hf Hf Hf Hf O O O Hf Hf O Hf Hf O O O O O O Hf O O O O O O Hf Hf O Hf O O O O O O Hf O O O Hf O Hf O Hf Hf O O O O O Hf O Hf O O O O O Hf Hf O Hf Hf O O O O O O O O O O Ge Ge O Ge Ge O O O O O", "tags": "111100101001000000000101111000010101001010100010101100110001111111110011222122222111221121121212111112121112121222121121221212121221122121112122111111111111", "positions_angstrom": [[7.175, 4.803, 9.151], [4.863, 1.165, 14.367], [0.618, 1.94, 11.172], [10.086, 0.99, 12.04], [0.617, 8.298, 5.843], [5.634, 7.336, 8.524], [5.455, 4.312, 11.468], [6.863, 6.361, 8.973], [0.336, 9.488, 17.26], [8.092, 10.269, 7.919], [0.619, 5.64, 5.979], [4.768, 7.696, 9.818], [3.835, 1.949, 5.353], [0.667, 4.243, 6.809], [4.625, 6.351, 7.698], [8.202, 0.136, 6.325], [4.425, 3.103, 7.594], [7.179, 9.641, 5.513], [0.771, 4.534, 8.407], [8.822, 2.155, 8.554], [4.677, 1.736, 8.433], [5.973, 4.051, 9.951], [8.435, 2.931, 7.187], [2.204, 9.594, 10.318], [6.703, 4.036, 12.484], [3.818, 6.888, 10.999], [3.625, 1.946, 11.266], [1.352, 7.004, 6.439], [7.817, 1.752, 6.202], [5.42, 7.312, 5.351], [9.778, 3.491, 6.487], [10.102, 9.447, 10.364], [3.579, 0.453, 5.996], [9.379, 5.124, 12.53], [2.006, 3.444, 6.376], [3.183, 9.721, 11.608], [9.753, 10.49, 5.844], [1.272, 7.04, 8.072], [4.074, 8.416, 11.913], [5.799, 8.831, 5.918], [4.255, 0.467, 11.542], [2.869, 7.014, 5.89], [4.423, 3.158, 11.938], [7.788, 0.97, 8.968], [6.238, 1.427, 8.757], [0.658, 9.84, 6.341], [8.487, 4.689, 10.075], [2.009, 0.063, 5.786], [0.248, 6.002, 10.414], [0.725, 9.852, 7.95], [7.982, 0.503, 10.499], [9.134, 2.683, 17.126], [3.978, 0.544, 7.574], [3.627, 3.347, 6.198], [2.176, 6.743, 13.693], [0.763, 1.209, 9.732], [5.976, 8.555, 7.511], [4.214, 4.76, 5.6], [7.401, 4.099, 7.71], [2.584, 6.621, 12.19], [2.276, 5.375, 14.543], [3.71, 2.034, 9.681], [9.802, 4.828, 10.98], [1.36, 5.888, 9.221], [9.162, 10.312, 11.369], [4.899, 5.794, 11.6], [0.854, 10.1, 9.528], [2.964, 7.919, 14.65], [4.566, 9.791, 5.435], [4.319, 6.324, 6.095], [10.572, 3.42, 11.033], [2.825, 6.035, 9.875], [6.929, 4.762, 20.853], [9.516, 3.008, 21.951], [4.266, 10.011, 21.944], [0.33, 3.18, 18.268], [9.518, 10.008, 21.949], [8.369, 1.262, 22.377], [5.52, 6.509, 20.368], [2.798, 6.51, 20.564], [1.682, 4.762, 20.855], [8.136, 4.679, 16.818], [9.476, 4.818, 18.365], [7.885, 1.136, 17.086], [9.515, 6.507, 21.95], [5.56, 4.764, 22.328], [6.018, 9.055, 14.085], [4.047, 2.661, 16.522], [0.309, 8.263, 22.317], [4.112, 8.135, 18.364], [1.451, 1.489, 18.744], [1.682, 8.262, 20.847], [0.483, 8.33, 16.091], [8.368, 4.762, 22.379], [4.214, 1.131, 18.482], [0.309, 4.757, 22.325], [9.327, 7.789, 18.279], [6.874, 1.366, 18.715], [2.842, 7.933, 16.726], [3.142, 4.7, 16.161], [4.765, 4.296, 14.82], [6.931, 8.256, 20.849], [7.012, 6.466, 16.894], [2.795, 3.013, 20.567], [3.81, 9.908, 16.394], [1.654, 3.139, 16.713], [0.547, 7.156, 13.645], [0.271, 3.004, 20.369], [5.31, 2.954, 18.265], [8.05, 6.507, 20.557], [4.286, 6.504, 16.467], [5.516, 3.019, 20.368], [6.932, 1.261, 20.849], [2.795, 10.012, 20.556], [5.161, 9.842, 18.231], [5.558, 1.263, 22.316], [4.151, 9.733, 14.247], [5.37, 6.346, 18.156], [8.369, 8.254, 22.377], [6.723, 4.53, 18.508], [8.045, 3.013, 20.562], [3.119, 8.265, 22.374], [4.21, 4.626, 18.16], [4.266, 3.013, 21.954], [1.846, 6.239, 16.986], [1.68, 1.261, 20.85], [7.89, 4.553, 14.87], [3.119, 1.26, 22.375], [6.547, 2.575, 16.366], [0.268, 10.012, 20.364], [5.56, 8.262, 22.32], [7.877, 8.28, 17.147], [2.591, 1.311, 17.146], [3.118, 4.764, 22.384], [4.267, 6.512, 21.953], [0.241, 6.368, 18.212], [5.518, 10.007, 20.361], [1.168, 0.136, 16.493], [6.662, 9.977, 16.803], [1.432, 4.732, 18.848], [0.275, 6.506, 20.37], [9.716, 5.973, 16.209], [0.309, 1.256, 22.323], [8.042, 10.008, 20.567], [7.237, 6.764, 12.967], [8.521, 8.146, 15.001], [10.085, 7.242, 15.047], [7.798, 5.118, 13.24], [8.492, 9.397, 12.535], [5.194, 2.668, 15.097], [7.468, 8.38, 13.486], [9.288, 10.109, 17.298], [1.35, 8.632, 18.307], [2.574, 10.044, 13.104], [2.102, 2.006, 11.818], [6.597, 8.277, 18.711]]}, "run_times": ["melt and quench of 2 cells with the learned potential PET-MAD, 64 runs (156 atoms): 2,518 to 5,607 s each on 4 vCPUs (AMD EPYC, Intel Xeon).", "r²SCAN relaxation, 128 runs (156 atoms): 89 to 1,239 s each on 16 vCPUs (AMD EPYC, Intel Xeon).", "HSE06 single point, 3 runs (156 atoms): 444 to 1,556 s each on 16 vCPUs (AMD EPYC, Intel Xeon)."]}